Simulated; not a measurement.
{"formula": "MoGe2", "space_group": "Pnma", "property": "plasma frequency and Fermi velocity", "method": {"name": "r²SCAN", "program": "The DFT code and BoltzTraP2 26.3.1", "known_error": "In our tests on 28 metals, its plasma frequencies missed the measured ones by 13% in the median and were mostly too high, most of all in the magnets Fe and FeSn, at 1.7 and 2.6 times the measured."}, "notes": ["BoltzTraP2 interpolated the bands from 486 irreducible k-points. The sums over the Fermi surface are at 300 K, without spin–orbit coupling. The plasma frequency is Drude's, unscreened. All electrons are taken to have one mean free path λ, which isn't calculated. Correlations that make electrons heavier are left out."], "caution": "Some of these results are doubtful; see the notes after them.", "structure": {"cell": {"a": 6.349, "b": 3.462, "c": 8.575}, "sites": [["Mo", "4c", 0.2498, 0.25, 0.1711], ["Ge", "4c", 0.0633, 0.25, 0.8685], ["Ge", "4c", 0.1353, 0.25, 0.4597]], "relaxed_in": "r²SCAN", "starting_structure": "a measured one from the Crystallography Open Database"}, "values": {"plasma_frequency_eV": 1.29, "rms_fermi_velocity_1e5_m_per_s": 3.2, "resistivity_times_mean_free_path_1e-16_ohm_m2": 101, "lowest_plasma_frequency_eV": 1.26, "highest_plasma_frequency_eV": 1.31, "resistivity_times_mean_free_path_along_best_axis_1e-16_ohm_m2": 90.6, "resistivity_times_mean_free_path_along_worst_axis_1e-16_ohm_m2": 108}, "ground_state": {"method": "r²SCAN", "program": "dft", "energy_above_hull_meV_per_atom": 0, "magnetic_order": "none"}, "notes_on_the_results": {"notes": ["The plasma frequency is 1.31 eV along c, 1.30 along b and 1.26 along a, with a root mean square of 1.29.", "The resistivity times λ is 90.6 × 10⁻¹⁶ Ω m² along b, 105 along c and 108 along a, with a harmonic mean of 101.", "In this method it has few carriers, whose number rests on a slight overlap of the bands, so these figures are only rough."]}, "run_times": {"this_property": ["r²SCAN single point with band energies, 5 runs (12 atoms, 216 k-points): from 8 s (bands at 84 k-points) to 32 s (bands at 320 k-points) on 16 vCPUs, summing to 1.7 min.", "BoltzTraP2, band interpolation and Boltzmann transport, 3 runs (12 atoms, 5 bands): from 3 s (84 irreducible k-points) to 5 s (200 irreducible k-points) on 4 vCPUs (Intel Xeon), summing to 12 s.", "Together these used 28 vCPU-minutes."]}}